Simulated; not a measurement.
{"formula": "TlPm(SeO4)2", "space_group": "C2/m", "property": "Bader charges", "method": {"name": "r²SCAN, with Bader's analysis of the density", "program": "our DFT code", "known_error": "In our tests on ten compounds of lanthanides with 4f in the core, our DFT code's charge on the lanthanide was 0.03 to 0.08 e higher than VASP's, and no other element's differed by more."}, "notes": ["Sites are numbered by element in the order of the structure's list, and are given only where an element's atoms differ by 0.05 e or more.", "A Bader charge is not an oxidation state: in a salt it's usually smaller, and in an alloy it also counts how the atoms share the space.", "Our own script averages the atoms' charges, and gives any maximum of the density on a bond between two like atoms of a non-metal or metalloid to those atoms.", "The values leave out spin–orbit coupling.", "The remaining notes are on the crystal's structure and ground state.", "Pm is calculated as trivalent, with its 4f electrons held in the core, so their moment and levels are left out. Its PAW file is pslibrary's, regenerated with an added f projector that was set by agreement with VASP.", "The gap in r²SCAN is usually too narrow, but the 4f levels that are left out, above all Pr's and Tb's, can really lie inside a wide gap, and make the real one narrower still.", "The ground state's values with spin–orbit coupling are our DFT code's without it, plus the changes that VASP finds in r²SCAN, since our DFT code can't add it with our PAW files that hold 4f electrons in the core."], "structure": {"cell": {"a": 9.067, "b": 5.844, "c": 8.544, "beta": 92.82}, "sites": [["Tl", "2a", 0, 0, 0], ["Pm", "2c", 0, 0, 0.5], ["Se", "4i", 0.3723, 0, 0.7251], ["O", "4i", 0.247, 0, 0.5785], ["O", "4i", 0.3052, 0, 0.8966], ["O", "8j", 0.0238, 0.2706, 0.299]], "relaxed_in": "r²SCAN", "starting_structure": "a calculated one from the Alexandria database"}, "values": {"mean_charges_e": {"Tl": 0.88, "Pm": 2.36, "Se": 3.01, "O": -1.16}, "charges_of_unlike_sites_e": {"O1": -1.19, "O2": -1.08, "O3": -1.18}, "mean_basin_volumes_Å3": {"Tl": 32.0, "Pm": 16.6, "Se": 8.6, "O": 18.4}}, "ground_state": {"method": "r²SCAN", "program": "our DFT code", "energy_above_hull_meV_per_atom": 0, "magnetic_order_without_4f_moments": "none"}, "notes_on_the_results": {"notes": ["The basins leave out 6% of the cell, where the density is under 0.001 electrons per bohr³."]}, "run_times": {"this_property": ["Our DFT code, r²SCAN single point with Bader charges (12 atoms, 180 k-points): 50 s on 4 vCPUs (Intel Xeon)."]}}